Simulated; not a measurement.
{"formula": "RbMnNpS4", "space_group": "P2_1/m", "property": "orbital make-up of the electronic states", "method": {"name": "r²SCAN+rVV10, with Löwdin's projections of the states", "program": "our DFT code", "known_error": "In our tests on 61 crystals, our DFT code and VASP agreed within 0.05 eV on a centre and 1 point on a share nine times in ten, but another choice of orbitals often changes a share by 10 to 60% of itself, and typically moves a centre by 0.1 eV, or by 0.3 for an early metal's d and 0.7 for a metal's p."}, "notes": ["Our DFT code projects the states on free atoms' orbitals, made orthogonal by Löwdin's method, and our own script averages over energy, so counts and shares are approximate.", "A shell's centre is the mean energy of the middle 80% of its filled states, over all its element's atoms, and its marks are the means around their 10% and 90% points. Its count includes its share of the bonds, so a formally empty shell has one too.", "Energies are from the Fermi level, and states are counted down to −12 eV, or −17 for Rb 4p, Np 6d and S 3p. A shell may have gaps between its marks, so its centre is a mean and needn't be a level. Weight in a distant band can pull a mark far out, and the centre too.", "In reality the 5f states of Np are much changed by spin–orbit coupling and by correlation, which are left out, so their figures are only a rough guide.", "Densities of states are of both spins, and are converged to about 5%, except beside narrow peaks and in dips. Those at the Fermi level are averaged over about 0.1 eV, so beside a steep edge they take in its tail.", "The empty d shell of Rb isn't projected on, though those of Ca, Sr and Ba are. So the other atoms' figures take in part of that weight, and can read up to about a fifth higher than they would beside one of those three.", "The rest of the states lies in shells that aren't named, such as most elements' outer s, or in no orbital, as between the atoms. Most metals' empty p shells aren't projected on, so their neighbours' counts and shares take in part of that weight.", "The d shell of Np is wide enough to take in part of the neighbours' states, so its weight in the filled states and at the Fermi level can be too high.", "These states are calculated without spin–orbit coupling, which would split Rb 4p.", "The remaining notes are on the crystal's structure and ground state.", "A partly filled 5f shell has several states in r²SCAN, and a calculation can end in one that is up to 0.1 eV per atom above the lowest, with another gap and another ranking of the magnetic orders.", "The ground state's moments on neptunium are the spins alone, without the orbital moments that spin–orbit coupling brings. The real moments on neptunium, and their order, may be quite different, or they may vanish.", "r²SCAN puts the filled 5f levels of neptunium too high and the empty ones too low, which can close a gap, and then makes its magnetic order unreliable.", "r²SCAN+rVV10 can give a metal moments that are too large, or that the real one lacks, and can choose the wrong order."], "caution": "The crystal's structure or ground state is in some doubt; see the notes after the results.", "values": {"filled_shells": {"Rb 4p": {"electrons_per_atom": 6.0, "centre_eV": -10.68, "lower_mark_eV": -10.8, "upper_mark_eV": -10.6}, "Mn 3d": {"electrons_per_atom": 5.3, "centre_eV": -3.15, "lower_mark_eV": -4.5, "upper_mark_eV": -0.9}, "Np 6d": {"electrons_per_atom": 2.3, "centre_eV": null, "lower_mark_eV": null, "upper_mark_eV": -1.5}, "Np 5f": {"electrons_per_atom": 4.0, "centre_eV": -0.95, "lower_mark_eV": -2.3, "upper_mark_eV": -0.4}, "S 3p": {"electrons_per_atom": 4.6, "centre_eV": -2.84, "lower_mark_eV": -4.5, "upper_mark_eV": -1.2}}, "states_at_the_fermi_level_per_eV_per_atom": 0.13, "mean_states_per_eV_per_atom_in_ranges_from_the_fermi_level": {"−1.5 to 0 eV": 0.67, "−0.3 to 0 eV": 0.43, "0 to 0.3 eV": 0.21, "0 to 1.5 eV": 0.47}, "shares_at_the_fermi_level_percent": {"S 3p": 39, "Np 5f": 38, "Mn 3d": 15, "Np 6d": 4, "the rest": 3}, "states_at_the_fermi_level_per_eV_per_atom_of_its_element": {"Mn 3d": 0.14, "Np 6d": 0.035, "Np 5f": 0.35, "S 3p": 0.091}}, "structure": {"cell": {"a": 6.425, "b": 6.272, "c": 9.091, "beta": 109.48}, "sites": [["Rb", "2e", 0.2396, 0.25, 0.4426], ["Mn", "2e", 0.7213, 0.25, 0.8259], ["Np", "2e", 0.2645, 0.25, 0.9495], ["S", "2e", 0.9273, 0.25, 0.6724], ["S", "2e", 0.9297, 0.25, 0.0759], ["S", "4f", 0.4757, 0.5094, 0.793]], "relaxed_in": "r²SCAN+rVV10", "starting_structure": "a calculated one from the Alexandria database"}, "ground_state": {"method": "r²SCAN+rVV10", "program": "our DFT code", "energy_above_hull_meV_per_atom": 84, "magnetic_order": "ferromagnetic", "kind_of_order_is_decided_in_this_method": false}, "notes_on_the_results": {"notes": ["Part of Np 6d lies far down, among the s bands, which pull its lower mark down to −12.7 eV, and can pull its centre too, which comes out at −4.77 eV, so neither is given as a value.", "Within 1.5 eV of the Fermi level the density of states, per eV and atom and averaged over about 0.1 eV, is highest (1.66) at the upper end of that range. Within 1.5 eV of the Fermi level it is lowest (0.12) at +0.05 eV.", "The remaining notes are on the crystal's structure and ground state.", "The magnetic order is undecided, since the lowest states are too close to rank with confidence.", "The ground state's bands, in r²SCAN+rVV10, touch or overlap only slightly, and that functional can close a real gap."]}, "run_times": {"this_property": ["Our DFT code, r²SCAN+rVV10 single point with density of states (14 atoms, 144 k-points, 968-point k-mesh for the density of states, spin-polarised): 3.5 min on 16 vCPUs (Intel Xeon)."]}}